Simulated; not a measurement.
{"material": "amorphous La₀.₆Hf₀.₄O₁.₇ on InAlAs₂", "family": "amorphous insulators on silicon, germanium and other cubic channels", "design": {"channel": "InAlAs2", "host": "La", "guest": "Hf", "share": 0.4, "nitrogen": 0}, "what": "one periodic stack of amorphous La₀.₆Hf₀.₄O₁.₇ and InAlAs₂(001), with two interfaces", "formula": "Al24Hf20In24La30As40O97", "method": "A stack is periodic, with two abrupt interfaces on InAlAs₂(001), and has no native oxide, interlayer, hydrogen or fixed charge. Both of the channel's faces end in Al and In. The insulator has just enough extra anions to take the electrons of the faces' cut bonds. The channel is an unstrained, ordered cell of eight atoms, and not a random alloy. The insulator was melted and quenched between the faces by the learned potential PET-MAD, with every mass set to 25 u, under restraints that keep the channel whole, its back bonds free of anions, the anions apart and the film unpolarised. Then r²SCAN relaxed it for up to about eight steps at one k-point, with the channel's inner planes held, and lined up the two sides by the potentials at their atoms. The insulator's edges are medians over 6 cells of the glass alone, which PET-MAD quenched and r²SCAN relaxed. They are from PBE0 with 1/ε∞ of exact exchange, in one snapshot of PET-MAD's zero-point and 300 K vibrations. The channel's edges are HSE06's at r²SCAN's lattice, with the valence edge raised as spin–orbit coupling raises r²SCAN's. The code is our DFT code, but for the channel's lattice and spin–orbit shift and the glass's ε∞, which are VASP's.", "check_against_measurements": {"summary": "This method failed its check, against internal photoemission from one group on 12 channels and photoemission from seven groups on silicon. Between channels, a change in the insulator's conduction edge over the channel's valence edge was 0.68 eV off (root mean square), where 0.5 was allowed and predicting no change gives 0.70. A change of insulator was 0.69 eV off for electrons, against 0.64, and 0.87 for holes, against 0.92. Without silica, both were about twice as far off as predicting no change. Against internal photoemission, the conduction edges of insulators other than silica lay 0.5 eV too low on silicon, on average, and 0.5 eV too high on germanium. Barriers for holes were 0.7 eV too high on average, and Al₂O₃'s and HfO₂'s on silicon 0.9 to 2.3 eV too high. Nine of the alloy channels weren't compared, SiGe among them. The channel's gap, which the barrier for electrons subtracts, is unchecked, as are the density, the permittivity and the bonds.", "properties": {}}, "caveats": ["The potential feels no long-range field, and it sets where the ions near the interface end up, and so the interface's dipole. Melting eight pairs again in r²SCAN moved their mean barriers by up to 0.7 eV, and the standard errors leave that out.", "A stack has a gap if r²SCAN gives it over 0.3 eV at its one k-point. The others are averaged in, and the mean is unsound if they are the majority.", "By our own rule, a cell is partly crystallised if its cations' strongest Bragg peak is over half a perfect crystal's. Glassy ones have 0.15 to 0.4 of it, and some lie between.", "The hybrid's gaps of these glasses can miss those of real films by about 2 eV either way. Silica's is 9.9 eV against a measured 8.9 (Afanas'ev and Stesmans, 2000)."], "this_stack": {"electron_barrier_ev": 1.852, "hole_barrier_ev": 2.455, "r2scan_gap_at_one_k_point_ev": 2.072}, "mean_of_all_stacks": {"electron_barrier_ev": 2.003, "hole_barrier_ev": 2.304, "percent_with_a_gap": 100.0}, "partly_crystallised": false, "strongest_bragg_peak_of_the_cations": 0.267, "mean_atom_of_the_channel_faces": {"bonds_to_insulator_anions": 1.938, "bonds_to_insulator_cations": 0.062, "bonds_along_the_face": 0.0, "share_with_under_four_bonds": 0.062}, "largest_force_left_ev_angstrom": 0.939, "quench_ps": 13.8, "structure_from_learned_potential": {"lattice_angstrom": [[11.771, 0.0, 0.0], [0.0, 11.771, 0.0], [0.0, 0.0, 33.406]], "sites_fractional": [["Al", 0.9685, 0.9547, 0.4502], ["In", 0.2649, 0.2624, 0.4322], ["Al", 0.9687, 0.4574, 0.4448], ["In", 0.263, 0.7603, 0.4298], ["Al", 0.5466, 0.0165, 0.4511], ["In", 0.7466, 0.2462, 0.4339], ["Al", 0.4607, 0.5065, 0.4459], ["In", 0.7636, 0.7403, 0.4357], ["As", 0.1046, 0.3675, 0.3947], ["As", 0.3991, 0.1125, 0.4017], ["As", 0.1001, 0.8713, 0.3978], ["As", 0.3838, 0.62, 0.3912], ["As", 0.6019, 0.3842, 0.4008], ["As", 0.8926, 0.1104, 0.4], ["As", 0.6121, 0.8687, 0.4004], ["As", 0.8952, 0.6078, 0.3965], ["Al", 0.9952, 0.2411, 0.3521], ["In", 0.2493, 0.0003, 0.3547], ["Al", 0.9972, 0.7427, 0.3519], ["In", 0.2405, 0.4926, 0.3507], ["Al", 0.5003, 0.2491, 0.3544], ["In", 0.7478, 0.9958, 0.3539], ["Al", 0.5026, 0.7525, 0.3516], ["In", 0.7451, 0.4956, 0.3534], ["As", 0.1142, 0.125, 0.3083], ["As", 0.3858, 0.375, 0.3083], ["As", 0.1142, 0.625, 0.3083], ["As", 0.3858, 0.875, 0.3083], ["As", 0.6142, 0.125, 0.3083], ["As", 0.8858, 0.375, 0.3083], ["As", 0.6142, 0.625, 0.3083], ["As", 0.8858, 0.875, 0.3083], ["Al", 0.0, 0.0, 0.2643], ["In", 0.25, 0.25, 0.2643], ["Al", 0.0, 0.5, 0.2643], ["In", 0.25, 0.75, 0.2643], ["Al", 0.5, 0.0, 0.2643], ["In", 0.75, 0.25, 0.2643], ["Al", 0.5, 0.5, 0.2643], ["In", 0.75, 0.75, 0.2643], ["As", 0.1142, 0.375, 0.2202], ["As", 0.3858, 0.125, 0.2202], ["As", 0.1142, 0.875, 0.2202], ["As", 0.3858, 0.625, 0.2202], ["As", 0.6142, 0.375, 0.2202], ["As", 0.8858, 0.125, 0.2202], ["As", 0.6142, 0.875, 0.2202], ["As", 0.8858, 0.625, 0.2202], ["Al", 0.0, 0.25, 0.1762], ["In", 0.25, 0.0, 0.1762], ["Al", 0.0, 0.75, 0.1762], ["In", 0.25, 0.5, 0.1762], ["Al", 0.5, 0.25, 0.1762], ["In", 0.75, 0.0, 0.1762], ["Al", 0.5, 0.75, 0.1762], ["In", 0.75, 0.5, 0.1762], ["As", 0.1142, 0.125, 0.1321], ["As", 0.3858, 0.375, 0.1321], ["As", 0.1142, 0.625, 0.1321], ["As", 0.3858, 0.875, 0.1321], ["As", 0.6142, 0.125, 0.1321], ["As", 0.8858, 0.375, 0.1321], ["As", 0.6142, 0.625, 0.1321], ["As", 0.8858, 0.875, 0.1321], ["Al", 0.9964, 0.0044, 0.0881], ["In", 0.2488, 0.2526, 0.0854], ["Al", 0.0012, 0.4971, 0.0895], ["In", 0.2554, 0.7462, 0.0873], ["Al", 0.4963, 0.0058, 0.0881], ["In", 0.751, 0.2497, 0.088], ["Al", 0.4977, 0.5024, 0.0871], ["In", 0.7484, 0.7532, 0.0857], ["As", 0.111, 0.3825, 0.0419], ["As", 0.3962, 0.1372, 0.0406], ["As", 0.1207, 0.8852, 0.0465], ["As", 0.3901, 0.6255, 0.0393], ["As", 0.6135, 0.375, 0.0445], ["As", 0.884, 0.1281, 0.0403], ["As", 0.6076, 0.8864, 0.0427], ["As", 0.8915, 0.6202, 0.0453], ["Al", 0.9848, 0.2773, 0.9948], ["In", 0.2782, 0.9884, 0.0029], ["Al", 0.0264, 0.7362, 0.0055], ["In", 0.2222, 0.5317, 0.9979], ["Al", 0.5204, 0.2557, 0.9921], ["In", 0.7055, 0.0409, 0.9981], ["Al", 0.4817, 0.7807, 0.9963], ["In", 0.7673, 0.4794, 0.004], ["O", 0.6155, 0.1936, 0.5641], ["O", 0.1308, 0.9025, 0.7894], ["O", 0.7492, 0.6489, 0.4888], ["O", 0.1883, 0.0026, 0.9477], ["O", 0.0473, 0.0068, 0.4898], ["O", 0.7967, 0.5756, 0.8532], ["O", 0.1928, 0.972, 0.8618], ["O", 0.3993, 0.5741, 0.9218], ["O", 0.9744, 0.0951, 0.7241], ["O", 0.0048, 0.7076, 0.5291], ["O", 0.136, 0.6779, 0.9767], ["La", 0.0028, 0.2099, 0.4972], ["La", 0.4534, 0.7842, 0.528], ["O", 0.5174, 0.4943, 0.6249], ["O", 0.6369, 0.6864, 0.5641], ["La", 0.8491, 0.5049, 0.6331], ["O", 0.8383, 0.8949, 0.7744], ["La", 0.149, 0.8488, 0.5305], ["O", 0.8026, 0.2318, 0.7534], ["La", 0.817, 0.2259, 0.5913], ["O", 0.8782, 0.3638, 0.9748], ["O", 0.7781, 0.6471, 0.7709], ["O", 0.875, 0.3507, 0.4604], ["La", 0.3716, 0.6192, 0.8489], ["O", 0.3505, 0.9942, 0.6364], ["La", 0.771, 0.078, 0.8857], ["O", 0.5826, 0.8513, 0.7693], ["Hf", 0.7224, 0.5371, 0.728], ["La", 0.331, 0.535, 0.5981], ["O", 0.7893, 0.8839, 0.8662], ["O", 0.0813, 0.5601, 0.7835], ["O", 0.0078, 0.5356, 0.6791], ["Hf", 0.3626, 0.3953, 0.9155], ["Hf", 0.3328, 0.3416, 0.5182], ["O", 0.4638, 0.3454, 0.7055], ["O", 0.7209, 0.4162, 0.583], ["O", 0.9571, 0.0784, 0.8914], ["O", 0.3253, 0.5578, 0.7252], ["O", 0.2213, 0.6611, 0.6449], ["O", 0.1946, 0.2589, 0.4888], ["La", 0.8515, 0.4231, 0.9075], ["Hf", 0.8365, 0.0559, 0.7568], ["O", 0.2049, 0.4503, 0.9408], ["O", 0.1298, 0.8488, 0.6005], ["O", 0.049, 0.1996, 0.9574], ["O", 0.2331, 0.1976, 0.817], ["O", 0.8713, 0.1024, 0.8144], ["La", 0.964, 0.3444, 0.7135], ["O", 0.4967, 0.4135, 0.8743], ["La", 0.2282, 0.8174, 0.921], ["O", 0.1692, 0.1933, 0.622], ["La", 0.6304, 0.2398, 0.7115], ["O", 0.8815, 0.0635, 0.6227], ["O", 0.8179, 0.1457, 0.5224], ["O", 0.4999, 0.5918, 0.7935], ["La", 0.3044, 0.2715, 0.677], ["Hf", 0.5639, 0.6006, 0.9256], ["O", 0.3225, 0.9025, 0.5636], ["O", 0.3964, 0.8153, 0.679], ["La", 0.0509, 0.0509, 0.6596], ["Hf", 0.2925, 0.829, 0.623], ["O", 0.2296, 0.644, 0.545], ["O", 0.4639, 0.4184, 0.5497], ["Hf", 0.1165, 0.5287, 0.8958], ["O", 0.6864, 0.0322, 0.7305], ["La", 0.0314, 0.7516, 0.6525], ["La", 0.9845, 0.9986, 0.9616], ["O", 0.4583, 0.0832, 0.7119], ["O", 0.5638, 0.1696, 0.7838], ["La", 0.577, 0.6833, 0.6365], ["La", 0.1832, 0.3938, 0.798], ["Hf", 0.0854, 0.5624, 0.5374], ["O", 0.2108, 0.4035, 0.5577], ["O", 0.6414, 0.1256, 0.465], ["O", 0.576, 0.7313, 0.9599], ["O", 0.71, 0.5224, 0.9432], ["O", 0.8593, 0.4388, 0.7781], ["Hf", 0.3022, 0.904, 0.8222], ["La", 0.1361, 0.0986, 0.7693], ["La", 0.6327, 0.4693, 0.8293], ["La", 0.1629, 0.1474, 0.8994], ["O", 0.212, 0.4287, 0.6438], ["O", 0.18, 0.6677, 0.8773], ["Hf", 0.5578, 0.3365, 0.603], ["La", 0.6968, 0.7705, 0.8208], ["O", 0.3839, 0.3811, 0.79], ["La", 0.4238, 0.2215, 0.8319], ["Hf", 0.8699, 0.2787, 0.8049], ["O", 0.3659, 0.8117, 0.8657], ["Hf", 0.1182, 0.7281, 0.7762], ["O", 0.9762, 0.7309, 0.8143], ["O", 0.3713, 0.3959, 0.4611], ["O", 0.9643, 0.5757, 0.9202], ["O", 0.6584, 0.2588, 0.6427], ["La", 0.6412, 0.5237, 0.5269], ["La", 0.4235, 0.7342, 0.7416], ["Hf", 0.7935, 0.9168, 0.6222], ["La", 0.9893, 0.9176, 0.844], ["O", 0.5465, 0.955, 0.4994], ["La", 0.329, 0.1075, 0.5817], ["O", 0.2798, 0.7328, 0.7957], ["O", 0.001, 0.2647, 0.5612], ["O", 0.3668, 0.8527, 0.9761], ["O", 0.3904, 0.1935, 0.5268], ["Hf", 0.0936, 0.3423, 0.6033], ["O", 0.3521, 0.9271, 0.7558], ["O", 0.4144, 0.7233, 0.5987], ["O", 0.7862, 0.4131, 0.6939], ["O", 0.7731, 0.305, 0.8544], ["O", 0.9214, 0.8112, 0.9805], ["O", 0.0147, 0.5042, 0.5883], ["O", 0.1615, 0.385, 0.7214], ["O", 0.8967, 0.8894, 0.675], ["O", 0.566, 0.6005, 0.7136], ["La", 0.7466, 0.8205, 0.7167], ["Hf", 0.9227, 0.5669, 0.8121], ["La", 0.8551, 0.7464, 0.9227], ["O", 0.3025, 0.8135, 0.4847], ["O", 0.6637, 0.8604, 0.6537], ["O", 0.1758, 0.8998, 0.6742], ["O", 0.2494, 0.4496, 0.8639], ["O", 0.3341, 0.2354, 0.8972], ["O", 0.5, 0.5953, 0.4843], ["O", 0.0274, 0.27, 0.7836], ["O", 0.0054, 0.4517, 0.8523], ["O", 0.8708, 0.7796, 0.6026], ["Hf", 0.1767, 0.5445, 0.6915], ["O", 0.6268, 0.4186, 0.7591], ["Hf", 0.3273, 0.9743, 0.6959], ["O", 0.214, 0.1089, 0.7065], ["O", 0.4098, 0.2612, 0.6173], ["Hf", 0.4603, 0.4669, 0.7464], ["O", 0.9569, 0.3206, 0.6409], ["O", 0.5856, 0.6523, 0.8708], ["La", 0.8162, 0.781, 0.5334], ["O", 0.79, 0.9935, 0.9447], ["O", 0.0144, 0.8456, 0.9076], ["O", 0.858, 0.869, 0.466], ["O", 0.4306, 0.0175, 0.8194], ["Hf", 0.5196, 0.0179, 0.7637], ["O", 0.6156, 0.1663, 0.9687], ["O", 0.7666, 0.6397, 0.679], ["O", 0.0516, 0.4922, 0.4852], ["O", 0.1215, 0.7019, 0.719], ["O", 0.725, 0.9527, 0.5648], ["Hf", 0.6663, 0.0778, 0.5267], ["O", 0.4441, 0.3527, 0.9645]]}, "structure_after_r2scan": {"lattice_angstrom": [[11.771, 0.0, 0.0], [0.0, 11.771, 0.0], [0.0, 0.0, 33.406]], "sites_fractional": [["Al", 0.9631, 0.9625, 0.4499], ["In", 0.2662, 0.2705, 0.4326], ["Al", 0.9734, 0.4686, 0.4445], ["In", 0.2514, 0.7644, 0.4297], ["Al", 0.5436, 0.0187, 0.4518], ["In", 0.7491, 0.2513, 0.4369], ["Al", 0.4596, 0.5127, 0.4465], ["In", 0.7632, 0.7483, 0.4363], ["As", 0.105, 0.3713, 0.3944], ["As", 0.3983, 0.1173, 0.4026], ["As", 0.0933, 0.8767, 0.3968], ["As", 0.3796, 0.626, 0.3923], ["As", 0.6024, 0.3863, 0.4023], ["As", 0.8891, 0.1162, 0.3996], ["As", 0.6086, 0.8709, 0.4006], ["As", 0.8933, 0.6149, 0.3963], ["Al", 0.996, 0.243, 0.3522], ["In", 0.2504, 0.0021, 0.3552], ["Al", 0.9965, 0.7439, 0.3514], ["In", 0.2419, 0.4945, 0.3509], ["Al", 0.5015, 0.2506, 0.3551], ["In", 0.7467, 0.9959, 0.3545], ["Al", 0.502, 0.7528, 0.3518], ["In", 0.7458, 0.4969, 0.3542], ["As", 0.1142, 0.125, 0.3083], ["As", 0.3858, 0.375, 0.3083], ["As", 0.1142, 0.625, 0.3083], ["As", 0.3858, 0.875, 0.3083], ["As", 0.6142, 0.125, 0.3083], ["As", 0.8858, 0.375, 0.3083], ["As", 0.6142, 0.625, 0.3083], ["As", 0.8858, 0.875, 0.3083], ["Al", 0.0, 0.0, 0.2643], ["In", 0.25, 0.25, 0.2643], ["Al", 0.0, 0.5, 0.2643], ["In", 0.25, 0.75, 0.2643], ["Al", 0.5, 0.0, 0.2643], ["In", 0.75, 0.25, 0.2643], ["Al", 0.5, 0.5, 0.2643], ["In", 0.75, 0.75, 0.2643], ["As", 0.1142, 0.375, 0.2202], ["As", 0.3858, 0.125, 0.2202], ["As", 0.1142, 0.875, 0.2202], ["As", 0.3858, 0.625, 0.2202], ["As", 0.6142, 0.375, 0.2202], ["As", 0.8858, 0.125, 0.2202], ["As", 0.6142, 0.875, 0.2202], ["As", 0.8858, 0.625, 0.2202], ["Al", 0.0, 0.25, 0.1762], ["In", 0.25, 0.0, 0.1762], ["Al", 0.0, 0.75, 0.1762], ["In", 0.25, 0.5, 0.1762], ["Al", 0.5, 0.25, 0.1762], ["In", 0.75, 0.0, 0.1762], ["Al", 0.5, 0.75, 0.1762], ["In", 0.75, 0.5, 0.1762], ["As", 0.1142, 0.125, 0.1321], ["As", 0.3858, 0.375, 0.1321], ["As", 0.1142, 0.625, 0.1321], ["As", 0.3858, 0.875, 0.1321], ["As", 0.6142, 0.125, 0.1321], ["As", 0.8858, 0.375, 0.1321], ["As", 0.6142, 0.625, 0.1321], ["As", 0.8858, 0.875, 0.1321], ["Al", 0.9939, 0.0053, 0.0877], ["In", 0.2462, 0.2541, 0.0859], ["Al", 0.0002, 0.4982, 0.0888], ["In", 0.2515, 0.7479, 0.0871], ["Al", 0.4963, 0.0054, 0.0875], ["In", 0.748, 0.2521, 0.0878], ["Al", 0.4951, 0.5044, 0.0871], ["In", 0.7462, 0.7557, 0.0855], ["As", 0.1096, 0.3818, 0.0415], ["As", 0.3894, 0.1352, 0.0416], ["As", 0.1123, 0.8817, 0.046], ["As", 0.3815, 0.6227, 0.04], ["As", 0.6095, 0.3779, 0.0447], ["As", 0.8785, 0.127, 0.041], ["As", 0.6065, 0.8863, 0.0416], ["As", 0.8875, 0.621, 0.0454], ["Al", 0.9804, 0.2727, 0.9968], ["In", 0.2727, 0.983, 0.0038], ["Al", 0.018, 0.7345, 0.0036], ["In", 0.2174, 0.5288, 0.9948], ["Al", 0.5074, 0.2596, 0.9944], ["In", 0.6993, 0.0464, 0.9967], ["Al", 0.4763, 0.7737, 0.9979], ["In", 0.7652, 0.4794, 0.0034], ["O", 0.6109, 0.1536, 0.5646], ["O", 0.1466, 0.9065, 0.7886], ["O", 0.7506, 0.6503, 0.4879], ["O", 0.1875, 0.9975, 0.9479], ["O", 0.045, 0.0165, 0.4886], ["O", 0.7963, 0.586, 0.8509], ["O", 0.1998, 0.003, 0.8558], ["O", 0.3863, 0.5772, 0.9226], ["O", 0.9842, 0.1282, 0.7161], ["O", 0.0258, 0.7277, 0.5282], ["O", 0.1326, 0.6782, 0.9768], ["La", 0.0038, 0.2184, 0.4968], ["La", 0.4396, 0.7756, 0.5251], ["O", 0.5231, 0.5027, 0.6293], ["O", 0.6709, 0.6636, 0.5705], ["La", 0.8547, 0.5252, 0.63], ["O", 0.8923, 0.9228, 0.7664], ["La", 0.1526, 0.8787, 0.5315], ["O", 0.8167, 0.2541, 0.7541], ["La", 0.8198, 0.2283, 0.5913], ["O", 0.8764, 0.3609, 0.9761], ["O", 0.7932, 0.6643, 0.7704], ["O", 0.8798, 0.3617, 0.4604], ["La", 0.3741, 0.623, 0.8485], ["O", 0.351, 0.0079, 0.6358], ["La", 0.7734, 0.0842, 0.8801], ["O", 0.5991, 0.8591, 0.767], ["Hf", 0.7377, 0.5478, 0.7279], ["La", 0.3408, 0.5457, 0.5977], ["O", 0.7895, 0.8882, 0.8609], ["O", 0.0947, 0.5676, 0.7903], ["O", 0.0199, 0.5483, 0.6754], ["Hf", 0.3583, 0.3966, 0.9153], ["Hf", 0.3294, 0.3479, 0.519], ["O", 0.465, 0.3478, 0.7093], ["O", 0.7198, 0.4085, 0.5801], ["O", 0.9587, 0.0845, 0.8909], ["O", 0.3285, 0.5588, 0.7303], ["O", 0.2372, 0.6713, 0.6449], ["O", 0.188, 0.2828, 0.4875], ["La", 0.8498, 0.4191, 0.9078], ["Hf", 0.8568, 0.082, 0.7535], ["O", 0.1944, 0.4449, 0.9372], ["O", 0.1378, 0.8685, 0.6026], ["O", 0.0473, 0.1943, 0.9603], ["O", 0.2722, 0.2119, 0.7968], ["O", 0.8928, 0.1215, 0.812], ["La", 0.9685, 0.3479, 0.7096], ["O", 0.5092, 0.4248, 0.8836], ["La", 0.2248, 0.8081, 0.9218], ["O", 0.163, 0.2145, 0.6254], ["La", 0.6395, 0.2493, 0.7123], ["O", 0.8985, 0.0659, 0.618], ["O", 0.8174, 0.161, 0.5204], ["O", 0.5247, 0.6214, 0.7956], ["La", 0.3094, 0.275, 0.6729], ["Hf", 0.5561, 0.5874, 0.9265], ["O", 0.3326, 0.9079, 0.5637], ["O", 0.4176, 0.8249, 0.6773], ["La", 0.074, 0.0535, 0.6543], ["Hf", 0.3023, 0.839, 0.623], ["O", 0.251, 0.658, 0.5437], ["O", 0.4698, 0.4173, 0.5508], ["Hf", 0.1155, 0.5167, 0.8886], ["O", 0.704, 0.0448, 0.7324], ["La", 0.0453, 0.757, 0.6541], ["La", 0.9751, 0.9958, 0.958], ["O", 0.4777, 0.0879, 0.7111], ["O", 0.5761, 0.1764, 0.7848], ["La", 0.5883, 0.6992, 0.6386], ["La", 0.2096, 0.4037, 0.7888], ["Hf", 0.1027, 0.5785, 0.5355], ["O", 0.2121, 0.4231, 0.5563], ["O", 0.6459, 0.1212, 0.4642], ["O", 0.5671, 0.7116, 0.964], ["O", 0.71, 0.5187, 0.9429], ["O", 0.8739, 0.4559, 0.7726], ["Hf", 0.3099, 0.9141, 0.8218], ["La", 0.143, 0.1044, 0.7658], ["La", 0.629, 0.464, 0.8297], ["La", 0.1641, 0.1477, 0.9038], ["O", 0.2217, 0.4407, 0.6415], ["O", 0.1785, 0.6609, 0.8763], ["Hf", 0.5644, 0.3554, 0.6059], ["La", 0.6782, 0.7608, 0.8223], ["O", 0.4241, 0.4115, 0.7979], ["La", 0.4328, 0.2213, 0.8311], ["Hf", 0.893, 0.3016, 0.8059], ["O", 0.3574, 0.8181, 0.8672], ["Hf", 0.1299, 0.7332, 0.7773], ["O", 0.9853, 0.7414, 0.814], ["O", 0.3736, 0.4008, 0.4622], ["O", 0.9681, 0.5698, 0.9159], ["O", 0.6609, 0.2634, 0.6427], ["La", 0.6482, 0.5209, 0.5255], ["La", 0.4343, 0.742, 0.7413], ["Hf", 0.8152, 0.9165, 0.6217], ["La", 0.9914, 0.9308, 0.8382], ["O", 0.5444, 0.9553, 0.4999], ["La", 0.4117, 0.0976, 0.5784], ["O", 0.2928, 0.7394, 0.7957], ["O", 0.005, 0.2737, 0.5605], ["O", 0.3633, 0.8488, 0.9777], ["O", 0.3671, 0.193, 0.524], ["Hf", 0.0946, 0.3563, 0.6016], ["O", 0.3682, 0.9349, 0.7557], ["O", 0.4288, 0.732, 0.5981], ["O", 0.7911, 0.4271, 0.6911], ["O", 0.7754, 0.3097, 0.8523], ["O", 0.9159, 0.8051, 0.9757], ["O", 0.0193, 0.5241, 0.5845], ["O", 0.1671, 0.392, 0.7175], ["O", 0.9161, 0.8993, 0.6729], ["O", 0.574, 0.6051, 0.7138], ["La", 0.7704, 0.837, 0.719], ["Hf", 0.9236, 0.5814, 0.8096], ["La", 0.8643, 0.7409, 0.9143], ["O", 0.2948, 0.8282, 0.4831], ["O", 0.6827, 0.8741, 0.6536], ["O", 0.1957, 0.8983, 0.6765], ["O", 0.2552, 0.4457, 0.8604], ["O", 0.3348, 0.2384, 0.8947], ["O", 0.4975, 0.6002, 0.4857], ["O", 0.0477, 0.2816, 0.7823], ["O", 0.9905, 0.4377, 0.8487], ["O", 0.8848, 0.7709, 0.6049], ["Hf", 0.1867, 0.5499, 0.69], ["O", 0.64, 0.4294, 0.759], ["Hf", 0.3442, 0.9815, 0.6957], ["O", 0.2289, 0.112, 0.7049], ["O", 0.4193, 0.2681, 0.6153], ["Hf", 0.4764, 0.4769, 0.7452], ["O", 0.9517, 0.3433, 0.6362], ["O", 0.5814, 0.6562, 0.8748], ["La", 0.8299, 0.7687, 0.535], ["O", 0.7818, 0.0114, 0.9424], ["O", 0.0188, 0.8507, 0.9035], ["O", 0.853, 0.8782, 0.4673], ["O", 0.4484, 0.017, 0.8204], ["Hf", 0.5344, 0.0245, 0.7635], ["O", 0.6033, 0.1716, 0.9714], ["O", 0.7769, 0.6554, 0.681], ["O", 0.0563, 0.5164, 0.4833], ["O", 0.1301, 0.701, 0.7205], ["O", 0.7503, 0.9406, 0.5617], ["Hf", 0.6839, 0.0613, 0.5243], ["O", 0.4263, 0.355, 0.9673]]}, "definitions": "The barrier for holes is the channel's valence edge less the insulator's, and that for electrons is the insulator's conduction edge less the channel's. By our own rule, the glass's valence edge passes over one filled level for every 20 anions, which in oxides usually puts it 0.2 to 0.7 eV under the highest, and with nitrogen can put it further. Its conduction edge passes over up to as many empty levels that are spread over fewer than ten atoms.", "run_times": ["r²SCAN and HSE06 on the channel's crystal in our DFT code (8 atoms): 322 s on 16 vCPUs (Intel Xeon).", "melt, quench and vibrations of the glass with PET-MAD, 6 runs (100 atoms): 1,805 to 3,463 s each on 4 vCPUs (AMD EPYC).", "r²SCAN relaxation of the glass in our DFT code, 6 runs (100 atoms): 272 to 474 s each on 16 vCPUs (AMD EPYC, Intel Xeon).", "levels of the glass in our DFT code, once with HSE06 and twice with dielectric-dependent PBE0, 6 runs (100 atoms): 453 to 999 s each on 16 vCPUs (AMD EPYC, Intel Xeon).", "melt and quench of the insulator on the channel with PET-MAD, 10 runs (235 atoms): 519 to 1,931 s each on 16 vCPUs (AMD EPYC, Intel Xeon).", "r²SCAN relaxation of the stack in our DFT code, 10 runs (235 atoms): 306 to 987 s each on 16 vCPUs (AMD EPYC, Intel Xeon)."]}